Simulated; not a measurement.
{"formula": "Sc3CrGa3Ge2", "space_group": "P-62m", "property": "electric field gradients and quadrupole couplings", "method": {"name": "r²SCAN", "program": "dft", "known_error": "In our tests on 74 crystals, none a known magnet or with a U, 83 quadrupole couplings lay typically 10% from the measured ones, but small ones can be far off, and in four salts with nearly degenerate d orbitals Fe's Mössbauer splittings were mostly 1.6 to 3 times too large."}, "notes": ["The gradients are for atoms at rest. Vzz is the tensor's principal value of largest size. A coupling is the size of eQVzz/h, for the isotope's tabulated quadrupole moment Q (Stone, IAEA, INDC(NDS)-0833, 2021).", "The remaining notes are on the crystal's structure and ground state.", "r²SCAN puts the magnetic metals Cr, Fe and Co too low in energy beside many of their compounds, so one that has been made can seem unstable, most of all where that element is among its competing phases.", "A non-collinear magnetic order, of which none was calculated, may be lower.", "r²SCAN can give a metal moments that are too large, or that the real one lacks, and can choose the wrong order."], "caution": "Some of these results are doubtful; see the notes after them.", "values": {"sites": {"Sc": {"Vzz_1e21_V_per_m2": -1.04, "asymmetry": 0.39, "isotope": "45Sc", "quadrupole_coupling_size_MHz": 5.54, "highest_NQR_line_MHz": 1.17}, "Cr": {"Vzz_1e21_V_per_m2": -2.08, "asymmetry": 0.05, "isotope": "53Cr", "quadrupole_coupling_size_MHz": 7.53, "highest_NQR_line_MHz": 3.77}, "Ga": {"Vzz_1e21_V_per_m2": -8.44, "asymmetry": 0.35, "Vzz_axis": "along c", "isotope": "69Ga", "quadrupole_coupling_size_MHz": 34.9, "highest_NQR_line_MHz": 17.8}, "Ge": {"Vzz_1e21_V_per_m2": -8.15, "asymmetry": 0.01, "isotope": "73Ge", "quadrupole_coupling_size_MHz": 38.6, "highest_NQR_line_MHz": 6.44}}}, "structure": {"cell": {"a": 6.725, "c": 4.022}, "sites": [["Sc", "3f", 0.4179, 0, 0], ["Cr", "1a", 0, 0, 0], ["Ga", "3g", 0.7558, 0, 0.5], ["Ge", "2d", "1/3", "2/3", 0.5]], "relaxed_in": "r²SCAN", "starting_structure": "a calculated one from the Alexandria database"}, "ground_state": {"method": "r²SCAN", "program": "dft", "energy_above_hull_meV_per_atom": 37, "magnetic_order": "antiferromagnetic", "kind_of_order_is_decided_in_this_method": false}, "notes_on_the_results": {"notes": ["By Löwdin's projections, Ga's p orbital along the axis of Vzz holds 1.01 electrons, and the two across it 0.71 each on average. These counts move charge from anions to cations, so they compare only between sites with like neighbours, and to about 0.03 electron. In our tests such counts followed large changes of a gradient, but not always those of about 10%.", "At Sc, Cr and Ge, a coarser mesh of k-points may change the gradient by up to a quarter, or by 0.04 × 10²¹ V/m² where it is small.", "The gradients are those of the magnetic state, whose order, uneven filling of the orbitals or slight distortion can give a site a gradient or an asymmetry that the structure's symmetry forbids. Where it makes a site's atoms differ, the largest is given. Vzz runs from −1.04 to −1.00 at Sc. An NQR line leaves out the hyperfine field of that order, which would split it.", "The remaining notes are on the crystal's structure and ground state.", "The magnetic order is undecided, since the lowest states are too close to rank with confidence.", "In its magnetic order, a distortion shifts atoms by up to 0.03 Å, which is averaged out in the structure that is given."]}, "run_times": {"this_property": ["r²SCAN single point with electric field gradients, 2 runs (36 atoms, spin-polarised): 2.3 min (100 k-points) and 4.7 min (192 k-points) on 16 vCPUs.", "r²SCAN single point (36 atoms, 192 k-points, spin-polarised): 6.2 min on 16 vCPUs (AMD EPYC).", "Together these used 3.5 vCPU-hours."]}}